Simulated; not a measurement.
{"formula": "Nb4As3", "space_group": "Cmcm", "property": "plasma frequency and Fermi velocity", "method": {"name": "r²SCAN", "program": "The DFT code and BoltzTraP2 26.3.1", "known_error": "In our tests on 28 metals, its plasma frequencies missed the measured ones by 13% in the median and were mostly too high, most of all in the magnets Fe and FeSn, at 1.7 and 2.6 times the measured."}, "notes": ["BoltzTraP2 interpolated the bands from 1404 irreducible k-points. The sums over the Fermi surface are at 300 K, without spin–orbit coupling. The plasma frequency is Drude's, unscreened. All electrons are taken to have one mean free path λ, which isn't calculated. Correlations that make electrons heavier are left out."], "caution": "The crystal's structure or ground state is in some doubt; see the notes after the results.", "values": {"plasma_frequency_eV": 2.46, "rms_fermi_velocity_1e5_m_per_s": 2.84, "resistivity_times_mean_free_path_1e-16_ohm_m2": 25.1, "lowest_plasma_frequency_eV": 2.3, "highest_plasma_frequency_eV": 2.58, "resistivity_times_mean_free_path_along_best_axis_1e-16_ohm_m2": 23.6, "resistivity_times_mean_free_path_along_worst_axis_1e-16_ohm_m2": 26.3}, "structure": {"cell": {"a": 3.545, "b": 14.741, "c": 18.763}, "sites": [["Nb", "4a", 0, 0, 0], ["Nb", "4c", 0, 0.0568, 0.25], ["Nb", "8f", 0, 0.2636, 0.1595], ["Nb", "8f", 0, 0.3283, 0.5263], ["Nb", "8f", 0, 0.4686, 0.1191], ["As", "4c", 0, 0.4166, 0.25], ["As", "4c", 0, 0.6958, 0.25], ["As", "8f", 0, 0.1001, 0.1169], ["As", "8f", 0, 0.1553, 0.5785]], "relaxed_in": "r²SCAN", "starting_structure": "a measured one from the Crystallography Open Database"}, "ground_state": {"method": "r²SCAN", "program": "dft", "energy_above_hull_meV_per_atom": 24, "magnetic_order": "none"}, "notes_on_the_results": {"notes": ["The plasma frequency is 2.58 eV along c, 2.49 along a and 2.30 along b, with a root mean square of 2.46. On their own k-mesh, these sums have 0.50 states per eV and atom at the Fermi level.", "The resistivity times λ is 23.6 × 10⁻¹⁶ Ω m² along c, 25.4 along a and 26.3 along b, with a harmonic mean of 25.1.", "The remaining notes are on the crystal's structure and ground state.", "Learned potentials relaxed some other structures of this formula and put them higher, and DFT didn't calculate them, so one may still be lower."]}, "run_times": {"this_property": ["r²SCAN single point with band energies, 10 runs (28 atoms, 160 k-points): from 41 s (bands at 44 k-points) to 3.3 min (bands at 702 k-points) on 16 vCPUs (AMD EPYC), summing to 20 min.", "BoltzTraP2, band interpolation and Boltzmann transport, 5 runs (28 atoms, 13 bands): from 3 s (44 irreducible k-points) to 17 s (1,404 irreducible k-points) on 4 vCPUs, summing to 31 s.", "Together these used 5.4 vCPU-hours."]}}